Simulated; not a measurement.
{"formula": "Ga2VBr8", "space_group": "C2/m", "property": "magnetic ground state among collinear orders", "method": {"name": "r²SCAN+U+rVV10 (U = 1 eV on V)", "program": "dft", "known_error": "On oxides and halides with a U in our tests, it told rightly whether a magnet has a net moment or is an antiferromagnet in 158 of 184, missed measured ordered moments by 0.3 μB on average, and gave an order to 10 of 11 that really have none. Its competing phases and elements may have used any of our builds. Put on one zero, their energies agreed within 0.13 meV per atom in nine of ten, but about one magnetic run in fifty ended in another state."}, "notes": ["The moments are spins alone, and a site's is that within a sphere whose radius is about 0.4 of its atom's shortest bond.", "In our tests on five chlorides and bromides, the gap in r²SCAN with a U was up to 1.5 eV too narrow."], "caution": "Some of these results are doubtful; see the notes after them.", "structure": {"cell": {"a": 13.264, "b": 7.996, "c": 6.276, "beta": 93.39}, "sites": [["Ga", "4i", 0.1759, 0, 0.6195], ["V", "2a", 0, 0, 0], ["Br", "4i", 0.1725, 0, 0.2434], ["Br", "4i", 0.3425, 0, 0.7354], ["Br", "8j", 0.0837, 0.226, 0.7578]], "relaxed_in": "r²SCAN+U+rVV10 (U = 1 eV on V)", "starting_structure": "a calculated one from the Open Quantum Materials Database"}, "values": {"magnetic_order": "antiferromagnetic", "kind_of_order_is_decided_in_this_method": true, "net_moment_μB_per_formula_unit": 0.0, "site_moments_μB": {"V": [2.58, -2.58]}, "list_of_orders": [{"order": "the ground state's order (spins opposed in all of the V–V pairs at 6.28 Å and all at 7.74 Å)", "energy_meV_per_magnetic_atom": -2.5}, {"order": "spins opposed in all of the V–V pairs at 6.28 Å and half at 7.74 Å", "energy_meV_per_magnetic_atom": -2.4}, {"order": "spins opposed in all of the V–V pairs at 6.28 Å and none at 7.74 Å", "energy_meV_per_magnetic_atom": -2.3}, {"order": "spins opposed in none of the V–V pairs at 6.28 Å and all at 7.74 Å", "energy_meV_per_magnetic_atom": -0.2}, {"order": "parallel spins", "energy_meV_per_magnetic_atom": 0}]}, "ground_state": {"method": "r²SCAN+U+rVV10", "program": "dft", "energy_above_hull_meV_per_atom": 0}, "notes_on_the_results": {"notes": ["By their coarse meshes of k-points, the list's energies can be several meV off.", "The crystal's relaxation moved far from the starting structure.", "Spins are opposed in all of the V–V pairs at 6.28 Å and in all at 7.74 Å. With its spins parallel, the net moment is 3.00 μB per formula unit, which counts the spin outside the spheres too.", "This is the lowest state found from 11 collinear starts. The list's distances and energies, per V, are from rougher runs with fewer k-points, on the structure relaxed from parallel spins. With the full k-points, and relaxed only where that promised a gain, this state lies 2.4 meV per V below parallel spins. Relaxing this order promised next to no gain, so its structure is the one to which the parallel start relaxed. The list leaves out further states, from −0.1 up."]}}